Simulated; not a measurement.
{"formula": "Mo2NiPt8", "space_group": "C2/m", "property": "electric field gradients and quadrupole couplings", "method": {"name": "r²SCAN", "program": "our DFT code", "known_error": "These runs use our DFT code's usual PAW data, as the ground state did."}, "notes": ["The gradients are for atoms at rest. Vzz is the tensor's principal value of largest size. A coupling is the size of eQVzz/h, for the isotope's tabulated quadrupole moment Q (Stone, IAEA, INDC(NDS)-0833, 2021). A site's number counts its element's sites in the structure's order.", "Spin–orbit coupling is left out, which can move the gradients at and beside Pt. In our tests it moved some heavy elements' by next to nothing, and Bi's in Bi₂Se₃ by over half.", "The gradients are those of the magnetic state, whose order, uneven filling of the orbitals or slight distortion can give a site a gradient or an asymmetry that the structure's symmetry forbids. Where it makes a site's atoms differ, the largest is given. An NQR line leaves out the hyperfine field of that order, which would split it.", "The remaining notes are on the crystal's structure and ground state.", "r²SCAN can give a metal moments that are too large, or that the real one lacks, and can choose the wrong order."], "caution": "Some of these results are doubtful; see the notes after them.", "structure": {"cell": {"a": 14.099, "b": 3.888, "c": 6.184, "beta": 104.57}, "sites": [["Mo", "4i", 0.2725, 0, 0.3656], ["Ni", "2a", 0, 0, 0], ["Pt", "4i", 0.0941, 0, 0.4537], ["Pt", "4i", 0.1804, 0, 0.917], ["Pt", "4i", 0.3606, 0, 0.809], ["Pt", "4i", 0.4528, 0, 0.2661]], "relaxed_in": "r²SCAN", "starting_structure": "a calculated one from the Alexandria database"}, "values": {"sites": {"Mo": {"Vzz_1e21_V_per_m2": 1.22, "asymmetry": 0.58, "isotope": "95Mo", "quadrupole_coupling_size_MHz": 0.647, "highest_NQR_line_MHz": 0.184}, "Ni": {"Vzz_1e21_V_per_m2": 5.25, "asymmetry": 0.72, "isotope": "61Ni", "quadrupole_coupling_size_MHz": 20.6, "highest_NQR_line_MHz": 11.1}, "Pt1": {"Vzz_1e21_V_per_m2": 3.32, "asymmetry": 0.44, "Vzz_axis": "at 26° to its shortest bond (to Mo)"}, "Pt2": {"Vzz_1e21_V_per_m2": 3.12, "asymmetry": 0.04, "Vzz_axis": "towards a neighbouring Pt"}, "Pt3": {"Vzz_1e21_V_per_m2": -6.85, "asymmetry": 0.93, "Vzz_axis": "at 47° to its shortest bond (to Pt)"}, "Pt4": {"Vzz_1e21_V_per_m2": 4.35, "asymmetry": 0.09, "Vzz_axis": "at 46° to its shortest bond (to Ni)"}}}, "ground_state": {"method": "r²SCAN", "program": "our DFT code", "energy_above_hull_meV_per_atom": 51, "magnetic_order": "ferromagnetic"}, "notes_on_the_results": {"notes": ["By Löwdin's projections in our DFT code, Pt1's d orbitals hold 8.90 electrons, and dxy + dx²−y² − (dxz + dyz)/2 − dz² is +0.04, with z along the axis of Vzz; Pt3's d orbitals hold 8.90 electrons, and dxy + dx²−y² − (dxz + dyz)/2 − dz² is −0.02, with z along the axis of Vzz; Pt4's d orbitals hold 8.99 electrons, and dxy + dx²−y² − (dxz + dyz)/2 − dz² is +0.02, with z along the axis of Vzz. These counts move charge from anions to cations, so they compare only between sites with like neighbours, and to about 0.03 electron. A positive imbalance makes Vzz more positive, but uneven p orbitals, which aren't counted, often outweigh it.", "The gradient at Pt1, Pt2, Pt3 and Pt4 is what is left of large parts that cancel.", "The gradient at Ni is less sure than the known error says. In our repeats of gradients over 0.3 × 10²¹ V/m² that passed our other checks, our DFT code's and VASP's sizes differed by over a quarter at 17 of 48 sites of Ni, against 4% of the sites of most other elements.", "At Mo and Ni, a coarser mesh of k-points may change the gradient by up to a quarter, or by 0.04 × 10²¹ V/m² where it is small.", "We haven't compared a gradient at Pt1, Pt2, Pt3 and Pt4 with measurement, so the known error doesn't cover it.", "Where the asymmetry is near 1, Vzz's sign and axis say little."]}, "run_times": {"this_property": ["Our DFT code, r²SCAN single point with electric field gradients (11 atoms, 1,280 k-points, spin-polarised): 4.0 min on 16 vCPUs (Intel Xeon).", "Our DFT code, r²SCAN single point with electric field gradients on a coarser k-mesh as a check (11 atoms, 600 k-points, spin-polarised): 59 s on 16 vCPUs (Intel Xeon).", "Our DFT code, r²SCAN single point (11 atoms, 640 k-points, spin-polarised): 58 s on 16 vCPUs (AMD EPYC).", "Together these used 95 vCPU-minutes."]}}